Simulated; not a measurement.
{"formula": "BaSc(AsO4)2", "space_group": "C2/m", "property": "relaxed structure and formation energy", "method": {"name": "r²SCAN", "program": "dft", "known_error": "On oxides and halides in our tests, it missed measured formation enthalpies by 0.07 eV per atom and volumes by 1% on average. Its competing phases and elements may have used any of our builds. Put on one zero, their energies agreed within 0.13 meV per atom in nine of ten, but about one magnetic run in fifty ended in another state."}, "notes": ["A learned potential took the relaxation's first steps, and DFT finished it. No distortion of lower symmetry was looked for, except any that an order of spins or orbitals brings, so the crystal may be unstable against one.", "The hull is built from a list of measured and predicted phases of these elements, in the same method. Most of those were relaxed by a learned potential and then loosely by DFT, which in a few left the potential's cell as it was.", "In our tests the cohesive energies of 22 transition metals missed by 0.4 eV per atom on average, and a compound carries its elements' errors in proportion.", "A label such as O1 counts that element's sites, in the structure's order.", "The formation energy is relative to bcc Ba, hcp Sc (ferromagnetic in r²SCAN, unlike the real metal; the moments lower that metal by about 40 meV per Sc atom), black As (not its usual form) and O₂ molecules.", "Our list of phases has no other structure of this formula, so none was compared.", "Where the moments lie on non-metals, the gap in r²SCAN can be far narrower than a hybrid functional's.", "r²SCAN can choose the wrong magnetic order, or give one to a crystal that really has none."], "caution": "Some of these results are doubtful; see the notes after them.", "values": {"formation_energy_eV_per_atom": -2.184, "energy_above_hull_meV_per_atom": 98, "cohesive_energy_eV_per_atom": 5.06, "band_gap_eV": 1.23, "gap_is_direct": false, "least_direct_gap_eV": 1.5, "density_g_per_cm3": 3.97, "volume_Å3_per_atom": 16.03, "magnetic_order": "ferromagnetic", "kind_of_order_is_decided_in_this_method": false, "net_moment_μB_per_formula_unit": 1.0, "dimensions_of_bonding": 3, "is_polar": false, "nearest_neighbours_Å": {"As–O": 1.67, "Sc–O": 2.08, "Ba–O": 2.79}, "neighbours": {"Ba": "12 O (10 at 2.79 to 3.01 and 2 at 3.66 Å) and 2 Sc at 3.64 Å", "Sc": "6 O (4 at 2.08 and 2 at 2.10 Å) [ScO₆ octahedron, angles 83 to 97°]", "As": "4 O (3 at 1.67 and 1 at 1.73 Å) [AsO₄ tetrahedron, angles 102 to 115°]", "O1": "1 As at 1.67 Å, 1 Sc at 2.10 Å (As–O–Sc 141°) and 1 Ba at 2.79 Å", "O2": "1 As at 1.73 Å and 3 Ba (2 at 3.01 and 1 at 3.66 Å)", "O3": "1 As at 1.67 Å, 1 Sc at 2.08 Å (As–O–Sc 162°) and 1 Ba at 2.83 Å"}, "shortest_distances_of_other_pairs_Å": {"Ba–As": 3.58}, "lowest_mixture_of_other_formulas": [{"formula": "ScAsO4", "space_group": "I4_1/amd", "share_of_atoms": 0.5, "formation_energy_eV_per_atom": -2.471, "structure_is_from": "the Materials Project"}, {"formula": "Ba2As2O7", "space_group": "P-1", "share_of_atoms": 0.458, "formation_energy_eV_per_atom": -2.28, "structure_is_from": "the Materials Project"}, {"formula": "O2", "space_group": "C2/m", "share_of_atoms": 0.042, "formation_energy_eV_per_atom": -0.028, "structure_is_from": "the Materials Project"}], "energy_above_that_mixture_meV_per_atom": 98}, "structure": {"cell": {"a": 9.549, "b": 5.579, "c": 7.271, "beta": 96.62}, "sites": [["Ba", "2a", 0, 0, 0], ["Sc", "2c", 0, 0, 0.5], ["As", "4i", 0.3454, 0, 0.7426], ["O", "4i", 0.169, 0, 0.7116], ["O", "4i", 0.3813, 0, 0.9819], ["O", "8j", 0.0875, 0.2477, 0.3335]], "relaxed_in": "r²SCAN", "before_relaxation": {"source": "a calculated one from the Alexandria database", "space_group": "P-3m1", "cell": {"a": 5.592, "c": 7.543}, "sites": [["Ba", "1a", 0, 0, 0], ["Sc", "1b", 0, 0, 0.5], ["As", "2d", "1/3", "2/3", 0.2537], ["O", "2d", "1/3", "2/3", 0.0256], ["O", "6i", 0.165, 0.835, 0.3214]]}}, "notes_on_the_results": {"notes": ["The crystal's relaxation began in space group P-3m1 with 12 atoms in the primitive cell, and didn't keep that symmetry.", "Through its 12 O, Ba shares faces with 2 Sc, and edges with 6 Ba and 6 As. Through its 6 O, Sc shares faces with 2 Ba, and corners with 6 As. Through its 4 O, As shares edges with 3 Ba, and corners with 3 Sc.", "The magnetic order is undecided, since the lowest states are too close to rank with confidence.", "The gap depends on the order: in r²SCAN and on the same k-points, another state, with opposed spins and no net moment, has a gap that is 0.08 eV wider.", "The band gap is indirect, from Γ to the zone-boundary point k = (1, 0, −0.5). Both edges of the gap belong to the minority spin. The least direct gap within one spin lies at the zone-boundary point k = (0, 0, 0.5). Here k is in the reciprocal axes of the conventional cell."]}, "run_times": {"relaxation_and_ground_state": ["The learned potential PET-MAD, first guess at the structure, which DFT may not use (12 atoms): 14 s on 4 vCPUs (AMD EPYC).", "r²SCAN single point, 8 runs: from 8 s (12 atoms, 108 k-points, light settings) to 47 s (24 atoms, 54 k-points, spin-polarised, light settings) on 4 vCPUs, summing to 2.8 min.", "r²SCAN single point, 12 runs (spin-polarised): from 8 s (12 atoms, 486 k-points) to 65 s (48 atoms, 48 k-points, light settings) on 16 vCPUs, summing to 4.3 min.", "r²SCAN relaxation, 8 runs: from 5 s (12 atoms, 240 k-points, 6 steps) to 75 s (48 atoms, 54 k-points, spin-polarised, 14 steps) on 16 vCPUs, summing to 4.4 min.", "r²SCAN single point with band energies, 2 runs (12 atoms, 192 k-points, spin-polarised): 6 s (bands at 16 k-points) and 10 s (bands at 87 k-points) on 16 vCPUs (AMD EPYC).", "Together these used 2.6 vCPU-hours."]}}